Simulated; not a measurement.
{"formula": "CaAu6Zn4", "space_group": "P-6m2", "property": "Mössbauer parameters", "of": {"nucleus": "197Au"}, "method": {"name": "r²SCAN", "program": "dft", "known_error": "Those of linear gold(I) were 11 to 38% too small, and those of square-planar gold(III) up to 1.9 mm/s off, most of all where the measured one is near zero."}, "notes": ["Spin–orbit coupling is left out, which can move the gradients at and beside Au. In our tests it moved some heavy elements' by next to nothing, and Bi's in Bi₂Se₃ by over half.", "Where the asymmetry is near 1, the signs and Vzz's axis say little.", "The line was fitted to shifts from −1.47 to +2.45 mm/s, so one outside that range may be further off."], "caution": "Some of these results are doubtful; see the notes after them.", "values": {"sites": {"Au1": {"isomer_shift_mm_per_s": null, "quadrupole_splitting_mm_per_s": -0.36, "Vzz_1e21_V_per_m2": -2.95, "asymmetry": 0.94, "Vzz_axis": "at right angles to c (towards a neighbouring Zn)"}, "Au2": {"isomer_shift_mm_per_s": null, "quadrupole_splitting_mm_per_s": -0.8, "Vzz_1e21_V_per_m2": -6.85, "asymmetry": 0.78, "Vzz_axis": "at right angles to c"}}}, "structure": {"cell": {"a": 7.479, "c": 4.071}, "sites": [["Ca", "1a", 0, 0, 0], ["Au", "3j", 0.5335, 0.4665, 0], ["Au", "3k", 0.1932, 0.8068, 0.5], ["Zn", "1c", "1/3", "2/3", 0], ["Zn", "3k", 0.7997, 0.2003, 0.5]], "relaxed_in": "r²SCAN", "starting_structure": "a calculated one from the Alexandria database"}, "ground_state": {"method": "r²SCAN", "program": "dft", "energy_above_hull_meV_per_atom": 42, "magnetic_order": "none"}, "notes_on_the_results": {"notes": ["The parameters are for atoms at rest. Velocities are for the γ ray of 77.3 keV. The splitting has the sign of eQVzz, for the ground level's tabulated quadrupole moment Q of +547 mb (Stone, IAEA, INDC(NDS)-0833, 2021). A site's number counts its element's sites in the structure's order.", "At Au1 the isomer shift comes out as +2.00 mm/s.", "At Au1, a coarser mesh of k-points changes the quadrupole splitting by 0.03 mm/s.", "At Au2 the isomer shift comes out as +3.09 mm/s.", "By Löwdin's projections in the DFT code, Au1's d orbitals hold 9.78 electrons, and dxy + dx²−y² − (dxz + dyz)/2 − dz² is +0.02, with z along the axis of Vzz; Au2's d orbitals hold 9.77 electrons, and dxy + dx²−y² − (dxz + dyz)/2 − dz² is +0.01, with z along the axis of Vzz. These counts move charge from anions to cations, so they compare only between sites with like neighbours, and to about 0.03 electron. A positive imbalance makes Vzz more positive, but uneven p orbitals, which aren't counted, often outweigh it.", "The isomer shift is against a source in Pt, from the density at the nucleus by a straight line that is fitted to the measured shifts of 12 sites. It misses those by nearly a fifth of their range, so the shift isn't given as a value."]}, "run_times": {"this_property": ["r²SCAN single point with electric field gradients (11 atoms, 1,296 k-points): 63 s on 4 vCPUs (Intel Xeon).", "r²SCAN single point with electric field gradients on a coarser k-mesh as a check (11 atoms, 588 k-points): 27 s on 4 vCPUs (Intel Xeon).", "r²SCAN single point (11 atoms, 588 k-points): 48 s on 4 vCPUs (AMD EPYC).", "Together these used 9.2 vCPU-minutes."]}}